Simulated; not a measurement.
{"formula": "RbMoO(PO4)Cl", "space_group": "P4/nmm", "property": "electronic permittivity and Born charges", "method": {"name": "HSE06 perturbation theory, with the ions held, on the structure from r²SCAN+U (U = 2.7 eV on Mo), in its magnetic order and averaged over that order's domains", "program": "dft", "known_error": "In our tests of HSE06 on 15 magnetic insulators, beside four in which it gave no value or didn't finish, the electronic permittivity was typically 6% from the measured one, and no crystal's mean error was much over 10%, except in two compounds of Eu, whose values were 20 and 51% too high, but no tested crystal had a moment on a 4d or 5d metal."}, "notes": ["The indices and the reflectance, at normal incidence, hold well below the gap and above the vibrations, and the polarisability is by Clausius and Mossotti's relation. A single permittivity is a mean over directions, and the single index and the reflectance follow from the mean electronic permittivity. The principal indices are listed lowest first, and the birefringence is their spread.", "Tensors have x along a and y in the plane of a and b, and a Born tensor is that of the atom at its site's listed position, with a row for each direction of the field. An element's sites are numbered in the structure's order.", "The structure's stability wasn't tested in HSE06.", "The remaining notes are on the crystal's structure and ground state.", "The gap in r²SCAN+U may be too narrow, but a U on Mo or W can also open a gap in a crystal that is really a metal.", "r²SCAN+U can choose the wrong magnetic order, or give one to a crystal that really has none.", "A U can give moments to a compound with one d electron that really has none, as it does the metal SrVO₃, and VO₂, whose ions really pair."], "structure": {"origin_choice": 2, "cell": {"a": 6.486, "c": 7.547}, "sites": [["Rb", "2a", 0.75, 0.25, 0], ["Mo", "2c", 0.25, 0.25, 0.4121], ["P", "2b", 0.75, 0.25, 0.5], ["O", "2c", 0.25, 0.25, 0.6321], ["O", "8i", 0.25, 0.5618, 0.3764], ["Cl", "2c", 0.25, 0.25, 0.0649]], "relaxed_in": "r²SCAN+U (U = 2.7 eV on Mo)", "starting_structure": "a calculated one from the Materials Project"}, "values": {"electronic_permittivity": 2.82, "refractive_index": 1.68, "principal_refractive_indices": [1.637, 1.701, 1.701], "birefringence": 0.064, "reflectance_below_the_gap": 0.064, "electronic_polarisability_Å3_per_formula_unit": 14.3, "electronic_permittivity_tensor": [[2.89, 0, 0], [0, 2.89, 0], [0, 0, 2.68]], "born_charges_e": [{"site": "Rb", "mean": 1.26, "tensor": [[1.19, 0, 0], [0, 1.19, 0], [0, 0, 1.4]]}, {"site": "Mo", "mean": 4.85, "tensor": [[5.2, 0, 0], [0, 5.2, 0], [0, 0, 4.14]]}, {"site": "P", "mean": 4.21, "tensor": [[5.02, 0, 0], [0, 5.02, 0], [0, 0, 2.58]]}, {"site": "O1", "mean": -1.09, "tensor": [[-0.66, 0, 0], [0, -0.66, 0], [0, 0, -1.94]]}, {"site": "O2", "mean": -2.01, "tensor": [[-1.05, 0, 0], [0, -3.87, -0.69], [0, -0.41, -1.11]]}, {"site": "Cl", "mean": -1.19, "tensor": [[-0.91, 0, 0], [0, -0.91, 0], [0, 0, -1.75]]}]}, "ground_state": {"method": "r²SCAN+U", "program": "dft", "energy_above_hull_meV_per_atom": 0, "magnetic_order": "antiferromagnetic"}, "run_times": {"this_property": ["HSE06 single point (36 atoms, 2×2×2 k-mesh, spin-polarised): 8.9 min on 16 vCPUs (Intel Xeon).", "HSE06 DFPT permittivity and Born charges with their ground state (36 atoms, 2×2×2 k-mesh, further k-points of its own for the field's response, spin-polarised): 8.1 min on 32 vCPUs (Intel Xeon).", "Together these used 6.7 vCPU-hours."]}}